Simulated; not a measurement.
{"formula": "V2GaN", "space_group": "P6_3/mmc", "property": "Bader charges", "method": {"name": "r²SCAN, with Bader's analysis of the density", "program": "our DFT code", "known_error": "In our tests on over 100 crystals, our DFT code's and VASP's mean charges of an element differed by 0.01 e in the median, and by about 0.3 e at most, in perchlorates, where our DFT code's match a calculation with all the electrons."}, "notes": ["A Bader charge is not an oxidation state: in a salt it's usually smaller, and in an alloy it also counts how the atoms share the space.", "Our own script averages the atoms' charges, and gives any maximum of the density on a bond between two like atoms of a non-metal or metalloid to those atoms.", "Electrons between the atoms, as in an electride, count as an atom's unless the density has a maximum there.", "The remaining notes are on the crystal's structure and ground state.", "r²SCAN can give a metal moments that are too large, or that the real one lacks, and can choose the wrong order."], "caution": "The crystal's structure or ground state is in some doubt; see the notes after the results.", "structure": {"cell": {"a": 2.876, "c": 13.023}, "sites": [["V", "4f", "1/3", "2/3", 0.587], ["Ga", "2c", "1/3", "2/3", 0.25], ["N", "2a", 0, 0, 0]], "relaxed_in": "r²SCAN", "starting_structure": "a calculated one from the Materials Project"}, "values": {"mean_charges_e": {"V": 1.18, "Ga": -0.64, "N": -1.71}, "mean_basin_volumes_Å3": {"V": 9.7, "Ga": 17.5, "N": 9.7}}, "ground_state": {"method": "r²SCAN", "program": "our DFT code", "energy_above_hull_meV_per_atom": 7, "magnetic_order": "antiferromagnetic"}, "notes_on_the_results": {"notes": ["The remaining notes are on the crystal's structure and ground state.", "In its magnetic order, a distortion strains the crystal by up to 0.3% and shifts atoms by up to 0.01 Å, which is averaged out in the structure that is given."]}, "run_times": {"this_property": ["Our DFT code, r²SCAN single point with Bader charges (16 atoms, 600 k-points, spin-polarised): 64 s on 16 vCPUs (AMD EPYC)."]}}